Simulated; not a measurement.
{"material": "HfS₃ on SnS₂", "family": "stacked monolayers of unlike semiconductors", "design": {"first": "SnS2", "second": "HfS3"}, "what": "The band offsets of one monolayer on another. The barrier for an electron is the second sheet's conduction edge less the first's, and for a hole the first's valence edge less the second's. Where a sheet's two faces are of different elements, the one named last faces the other sheet. A polar sheet's free structure may be given either way up. No sheet's stability was tested. Structures are Cartesian, in Å.", "method": "The programs are VASP 6.6.1 (our patched build r9) and our DFT code, both without spin polarisation. Each free sheet is relaxed in r²SCAN+rVV10 in VASP, within its structure type, after a rough relaxation in PBEsol. Its band edges against the vacuum are from HSE06 in VASP, plus a shift by spin–orbit coupling. Its r²SCAN edges, which are given for comparison, are also VASP's, without the coupling. For SnS₂, the spin–orbit shift is from r²SCAN in VASP. For HfS₃, the spin–orbit shift is from r²SCAN in VASP. A slightly strained common cell gives the spacing, the binding and the dipole that joining makes, which is added to the offsets. The stack is relaxed in r²SCAN+rVV10 in VASP, with no dipole correction, and then in our DFT code, with a dipole correction, to forces of 0.03 eV/Å. Its binding and dipole are from single points in r²SCAN+rVV10 in our DFT code, with a dipole correction and without spin–orbit coupling. The common cell stands for a twisted or incommensurate stack, on which the spacing and binding depend. The sheets' mixing of states and screening of each other are left out, as are excitons, and an alloy is one ordered cell. The check against measurements used only VASP, with spin–orbit shifts from r²SCAN, so the steps in our DFT code are untested against measurement.", "check_against_measurements": {"summary": "No barrier for electrons was scored against a measurement in this family. Five between dichalcogenides of Mo, W or Pt were missed by 0.07 eV on average (Baranowski 2017, Li 2021, Catanzaro 2023, Zhao 2024, Zhang 2025). The one that was found for another sheet, from MoS₂ into BN, is converted from two measurements for holes that disagree (Xing 2020, Huberich 2026), and the calculation is 1.3 eV under their mean. The barrier for holes failed its check, mostly through doubtful measurements that it missed by up to 2.8 eV, as from WSe₂ into SnS₂ (Zribi 2019). It was 0.4 to 0.5 eV too small into BN from three dichalcogenides (Ulstrup 2019, Sushko 2020, Magorrian 2022), and 0.4 too large from MoSe₂ into PbI₂ (Xiao 2020). From WS₂ into GaS it is 0.97 eV, against 0.58 for stoichiometric GaS and 0.92 for a sulphur-poor film (Lu 2021). The least change below is a guess from those misses. No binding energy was checked.", "properties": {"barrier for electrons": {"bar": "unchecked", "least_change_taken_as_resolved": "0.6 eV"}}, "failed": {"barrier for holes": "an error in a change of 1.12 eV, against a bar of 0.35 and 1.07 for predicting no change, mostly through three doubtful measurements among nine"}}, "caution": "Some of these results are doubtful; see the notes after them.", "first": {"name": "SnS2", "formula": "SnS2", "structure_type": "octahedra, like CdI₂", "edges_against_the_facing_vacuum_eV": {"r2SCAN": {"valence": -7.094, "conduction": -5.125}, "HSE06": {"valence": -7.396, "conduction": -4.936}, "HSE06_with_spin_orbit_shift": {"valence": -7.391, "conduction": -4.934}}, "edges_in_this_cell's_zone": ["0.28 Å⁻¹ from Γ", "M"], "gap_eV": 2.457, "least_direct_gap_eV": 2.74, "vacuum_rise_from_far_to_facing_side_eV": 0.0, "before_relaxing": {"symbols": ["S", "Sn", "S"], "cell": [[3.4892, 0.0, 0.0], [-1.7446, 3.021736, 0.0], [0.0, 0.0, 16.753491]], "positions": [[-0.0, 2.014491, 7.0], [0.0, 0.0, 8.376745], [1.7446, 1.007245, 9.753491]]}, "relaxed": {"symbols": ["S", "Sn", "S"], "cell": [[3.656027, 0.0, 0.0], [-1.828014, 3.166213, 0.0], [0.0, 0.0, 16.933342]], "positions": [[-0.0, 2.110808, 7.0], [-0.0, 0.0, 8.466671], [1.828014, 1.055404, 9.933342]]}}, "second": {"name": "HfS3", "formula": "HfS3", "structure_type": "chains of trigonal prisms, like ZrSe₃", "edges_against_the_facing_vacuum_eV": {"r2SCAN": {"valence": -6.212, "conduction": -4.74}, "HSE06": {"valence": -6.55, "conduction": -4.603}, "HSE06_with_spin_orbit_shift": {"valence": -6.542, "conduction": -4.604}}, "edges_in_this_cell's_zone": ["0.25 Å⁻¹ from Γ", "Γ"], "gap_eV": 1.937, "least_direct_gap_eV": 1.941, "vacuum_rise_from_far_to_facing_side_eV": 0.0, "before_relaxing": {"symbols": ["Hf", "Hf", "S", "S", "S", "S", "S", "S"], "cell": [[3.627681, 0.0, 0.0], [0.0, 5.182528, 0.0], [0.0, 0.0, 19.890601]], "positions": [[2.720761, 0.718521, 11.319666], [0.90692, 3.279243, 8.570935], [0.90692, 4.841576, 12.849191], [0.90692, 0.702165, 9.474437], [2.720761, 3.295599, 10.416165], [0.90692, 1.742153, 12.890601], [2.720761, 2.255611, 7.0], [2.720761, 4.338716, 7.041411]]}, "relaxed": {"symbols": ["Hf", "Hf", "S", "S", "S", "S", "S", "S"], "cell": [[3.589597, 0.0, 0.0], [0.0, 5.108571, 0.0], [0.0, 0.0, 19.871308]], "positions": [[2.692198, 0.693097, 11.312253], [0.897399, 3.247617, 8.559054], [0.897399, 4.76112, 12.862485], [0.897399, 0.693672, 9.459936], [2.692198, 3.247043, 10.411372], [0.897399, 1.72512, 12.871308], [2.692198, 2.215595, 7.0], [2.692198, 4.288166, 7.008822]]}}, "alignment": "type II, with electrons in SnS₂ and holes in HfS₃, 1.68 eV apart", "barriers_from_first_into_second_eV": {"electron": 0.257, "hole": -0.777}, "stack": {"principal_strains": [[-0.0068, -0.018], [0.019, 0.0069]], "spacing_A": 3.338, "rigid_binding_meV_per_A2": 14.36, "rise_of_second_sheet_by_the_dipole_eV": -0.072, "before_relaxing": {"symbols": ["S", "Sn", "S", "S", "Sn", "S", "S", "Sn", "S", "S", "Sn", "S", "S", "Sn", "S", "S", "Sn", "S", "S", "Sn", "S", "S", "Sn", "S", "S", "Sn", "S", "S", "Sn", "S", "Hf", "Hf", "S", "S", "S", "S", "S", "S", "Hf", "Hf", "S", "S", "S", "S", "S", "S", "Hf", "Hf", "S", "S", "S", "S", "S", "S", "Hf", "Hf", "S", "S", "S", "S", "S", "S", "Hf", "Hf", "S", "S", "S", "S", "S", "S", "Hf", "Hf", "S", "S", "S", "S", "S", "S"], "cell": [[6.288176, 0.0, 0.0], [-0.052018, 17.954265, 0.0], [0.0, 0.0, 26.20665]], "positions": [[4.150502, 14.363413, 7.0], [3.097271, 16.158839, 8.466671], [2.054443, 14.363412, 9.933342], [1.011616, 12.567986, 7.0], [-0.041615, 14.363412, 8.466671], [5.203733, 12.567986, 9.933342], [4.160906, 10.77256, 7.0], [3.107675, 12.567986, 8.466671], [2.064847, 10.772559, 9.933342], [1.02202, 8.977133, 7.0], [-0.031211, 10.772559, 8.466671], [5.214137, 8.977133, 9.933342], [4.171309, 7.181707, 7.0], [3.118079, 8.977133, 8.466671], [2.075251, 7.181706, 9.933342], [1.032423, 5.38628, 7.0], [-0.020807, 7.181706, 8.466671], [5.22454, 5.38628, 9.933342], [4.181713, 3.590853, 7.0], [3.128482, 5.38628, 8.466671], [2.085654, 3.590853, 9.933342], [1.042827, 1.795427, 7.0], [-0.010404, 3.590853, 8.466671], [5.234944, 1.795426, 9.933342], [4.192117, 0.0, 7.0], [3.138886, 1.795427, 8.466671], [2.096058, -0.0, 9.933342], [1.001212, 16.158839, 7.0], [0.0, 0.0, 8.466671], [5.193329, 16.158839, 9.933342], [3.463162, 12.481619, 14.894397], [0.319267, 12.481482, 17.647596], [1.563823, 11.594938, 13.344165], [4.507329, 13.977471, 16.746714], [5.563276, 10.985629, 15.795278], [5.355491, 13.373294, 13.335342], [4.715115, 11.589806, 19.20665], [6.419393, 10.375784, 19.197828], [1.375773, 9.489241, 14.894397], [4.520054, 9.489104, 17.647596], [5.76461, 8.60256, 13.344165], [2.41994, 10.985093, 16.746714], [3.475887, 7.993251, 15.795278], [3.268102, 10.380916, 13.335342], [2.627726, 8.597428, 19.20665], [4.332004, 7.383407, 19.197828], [5.57656, 6.496863, 14.894397], [2.432665, 6.496726, 17.647596], [3.677221, 5.610183, 13.344165], [0.332551, 7.992716, 16.746714], [1.388498, 5.000873, 15.795278], [1.180713, 7.388539, 13.335342], [0.540337, 5.605051, 19.20665], [2.244616, 4.391029, 19.197828], [3.489171, 3.504486, 14.894397], [0.345276, 3.504349, 17.647596], [1.589832, 2.617805, 13.344165], [4.533339, 5.000338, 16.746714], [5.589285, 2.008496, 15.795278], [5.3815, 4.396161, 13.335342], [4.741124, 2.612673, 19.20665], [6.445403, 1.398652, 19.197828], [1.401782, 0.512108, 14.894397], [4.546063, 0.511971, 17.647596], [5.738601, 17.579693, 13.344165], [2.44595, 2.007961, 16.746714], [3.449878, 16.970384, 15.795278], [3.294111, 1.403784, 13.335342], [2.601716, 17.574561, 19.20665], [4.305995, 16.360539, 19.197828], [5.550551, 15.473996, 14.894397], [2.406656, 15.473859, 17.647596], [3.651212, 14.587315, 13.344165], [0.306542, 16.969848, 16.746714], [1.362489, 13.978006, 15.795278], [1.154704, 16.365671, 13.335342], [0.514328, 14.582183, 19.20665], [2.218606, 13.368162, 19.197828]]}, "relaxed": {"symbols": ["S", "Sn", "S", "S", "Sn", "S", "S", "Sn", "S", "S", "Sn", "S", "S", "Sn", "S", "S", "Sn", "S", "S", "Sn", "S", "S", "Sn", "S", "S", "Sn", "S", "S", "Sn", "S", "Hf", "Hf", "S", "S", "S", "S", "S", "S", "Hf", "Hf", "S", "S", "S", "S", "S", "S", "Hf", "Hf", "S", "S", "S", "S", "S", "S", "Hf", "Hf", "S", "S", "S", "S", "S", "S", "Hf", "Hf", "S", "S", "S", "S", "S", "S", "Hf", "Hf", "S", "S", "S", "S", "S", "S"], "cell": [[6.288176, 0.0, 0.0], [-0.052018, 17.954265, 0.0], [0.0, 0.0, 26.2196]], "positions": [[4.163731, 14.826971, 6.964045], [3.110565, 16.571166, 8.528866], [2.060712, 14.732205, 9.929832], [1.028881, 12.997457, 6.922274], [6.265249, 14.780423, 8.4355], [5.214282, 12.973348, 9.881986], [4.185601, 11.168692, 6.929613], [3.131569, 12.98664, 8.390322], [2.088076, 11.214861, 9.892458], [1.050739, 9.346075, 6.992869], [6.285746, 11.18997, 8.403228], [5.242577, 9.454899, 9.957669], [4.209004, 7.544289, 7.080938], [3.153792, 9.399129, 8.464172], [2.116565, 7.670898, 10.042207], [1.06871, 5.765264, 7.163715], [0.015432, 7.607511, 8.564149], [5.265435, 5.858296, 10.12449], [4.21757, 3.997999, 7.209362], [3.15972, 5.811617, 8.64912], [2.121336, 4.029567, 10.170542], [1.073698, 2.239682, 7.197295], [6.304092, 4.011482, 8.700925], [5.26231, 2.18453, 10.162021], [4.211594, 0.467934, 7.139255], [3.158728, 2.213363, 8.691957], [2.10636, 0.360217, 10.097678], [1.019652, 16.636759, 7.046094], [0.014648, 0.415097, 8.619907], [5.204053, 16.507456, 10.005348], [3.447594, 12.218355, 14.893153], [0.303438, 12.220545, 17.626784], [1.538486, 11.31678, 13.375448], [4.490035, 13.717092, 16.732121], [5.544237, 10.717685, 15.794465], [5.362375, 13.115742, 13.388895], [4.695236, 11.324377, 19.171192], [0.113331, 10.134648, 19.172828], [1.35951, 9.220753, 14.901046], [4.50263, 9.228847, 17.639626], [5.754515, 8.310825, 13.361221], [2.405221, 10.722816, 16.734084], [3.458154, 7.730715, 15.803292], [3.244439, 10.128063, 13.33559], [2.605662, 8.329308, 19.180917], [4.31248, 7.140016, 19.181579], [5.554904, 6.232329, 14.916027], [2.414861, 6.23559, 17.644663], [3.662551, 5.334262, 13.368475], [0.314933, 7.733628, 16.746942], [1.371091, 4.736375, 15.808836], [1.163747, 7.109934, 13.388916], [0.51853, 5.333989, 19.184405], [2.225962, 4.145572, 19.186656], [3.471719, 3.245569, 14.907994], [0.329729, 3.241322, 17.647019], [1.572913, 2.332635, 13.364881], [4.513789, 4.73556, 16.752119], [5.576701, 1.750091, 15.805514], [5.370806, 4.148772, 13.370644], [4.721077, 2.335113, 19.18339], [0.140299, 1.146754, 19.181078], [1.394003, 0.25101, 14.906104], [4.532804, 0.248809, 17.637396], [5.724894, 17.329409, 13.386928], [2.431414, 1.746961, 16.746431], [3.436341, 16.707069, 15.795783], [3.292901, 1.163601, 13.367946], [2.583896, 17.300371, 19.175649], [4.290342, 16.110536, 19.174572], [5.536691, 15.217291, 14.897042], [2.392944, 15.211039, 17.635041], [3.656818, 14.304487, 13.331032], [0.294129, 16.706168, 16.739937], [1.352047, 13.72062, 15.791511], [1.132667, 16.126643, 13.338212], [0.493609, 14.308557, 19.169656], [2.199463, 13.118162, 19.169771]]}}, "notes_on_the_results": {"warnings": ["One barrier is too near zero for this method to settle the type of alignment."]}, "run_times": ["relaxation in r²SCAN+rVV10, in our DFT code (78 atoms): 90 s on 16 vCPUs (AMD EPYC).", "single point in r²SCAN+rVV10, in our DFT code (78 atoms): 34 s on 16 vCPUs (AMD EPYC).", "single point in r²SCAN+rVV10, in our DFT code, 2 runs (30 to 48 atoms): 40 to 55 s each on 8 vCPUs (AMD EPYC, Intel Xeon)."]}